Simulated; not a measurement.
{"material": "In(101) on Li₃PO₄(110) (lithiophosphate structure)", "family": "metal films on oxides and halides", "design": {"metal": "In(101)", "substrate": "Li3PO4(110)"}, "interface": "In(101) on Li₃PO₄(110) (lithiophosphate structure)", "metal_structure": "body-centred tetragonal", "model": "A clean film on a clean face, at 0 K. It is strained to a common cell with at least six of its atoms to a layer, and never to a smaller one or a multiple of that, even where the two lattices match, so it usually meets the face at many different sites. The work of adhesion is the work to part them, or twice the metal's surface energy if that is less. The contact angle follows from it by the Young–Dupré equation.", "method": "r²SCAN+rVV10 with PAW at 450 eV, in the DFT code. The learned potential PET-MAD searched for the face's reconstruction and the film's placing, and DFT relaxed the lowest that it found, with the ceramic's lower half held and the film's outer layers rigid. There is no dipole correction. Each material's crystal and surface energy, and an insulator's band edges, were calculated once beforehand, and aren't among this design's timed runs.", "check_against_measurements": {"summary": "The work of adhesion was compared with published wetting, mostly read at second hand (Harding 1970, Ogino 1973, Li 1992, Gladkikh 2015, and others). Nearly all is of liquid drops, whose works were divided by 0.78, the median ratio of the liquids' measured tensions to the calculated surface energies. On 46 pairs, changes were 0.73 J/m² off, against 0.84 for predicting none, but changes of substrate alone were no better than predicting none, and Fe, Co and Ni on silica came out about 1 J/m² too low. So the least change is supported only for a change of metal. A single contact angle, fitted to all pairs, does better, at 0.60. Pairs that reacted in the laboratory were left out, though some are allowed here, such as Ti on MgO. The angle was not scored, and the height and the barrier are unchecked. Three pairs that were found later, on Y₂O₃ and BaTiO₃, were missed by 0.4 to 0.6 J/m², and leave those figures nearly as they are. Only 16 of the listed crystals were compared, so the rest are unchecked, as are films of Sb, Bi and compounds.", "properties": {"work of adhesion": {"bar": "missed, with an error in a change of 0.73 J/m² where at most 0.45 was allowed, and 73% of signs right where 80% were needed", "least_change_taken_as_resolved": "0.8 J/m²"}}, "failed": {"a work of adhesion's change between two substrates": "an error in a change of 0.68 J/m², against a bar of 0.45 and 0.60 for predicting no change"}}, "caution": "Some of these results are doubtful; see the notes after them.", "work_of_adhesion_J_per_m2": 0.32, "work_to_part_J_per_m2": 0.32, "work_to_part_before_sides_relax_J_per_m2": 0.38, "work_to_part_by_PET_MAD_J_per_m2": 0.12, "given_back_as_sides_relax_J_per_m2": {"film": 0.04, "ceramic": 0.02}, "contact_angle_degrees": 112, "metal_surface_energy_J_per_m2": 0.52, "ceramic_surface_energy_mean_of_both_faces_J_per_m2": 0.68, "first_layer_above_highest_ceramic_atom_angstrom": 2.7, "first_layer_to_nearest_ceramic_atom": {"In–Li": {"least_angstrom": 3.21, "mean_angstrom": 3.44, "film_atoms": 12, "film_atoms_near_the_least": 7, "near_means_within_angstrom": 0.35}, "In–O": {"least_angstrom": 2.54, "mean_angstrom": 3.55, "film_atoms": 12, "film_atoms_near_the_least": 3, "near_means_within_angstrom": 0.35}, "In–P": {"least_angstrom": 3.67, "mean_angstrom": 4.54, "film_atoms": 12, "film_atoms_near_the_least": 3, "near_means_within_angstrom": 0.35}}, "in_the_top_angstrom_of_a_cell_of_the_bare_face": "3 Li and 3 O", "area_angstrom2": 115.2, "film_principal_strains": [0.0453, -0.033], "angle_as_laid_between_film_shortest_in_plane_bond_and_face_shortest_repeat_degrees": 39.6, "k_mesh": [3, 2, 1], "electron_barrier_with_HSE06_edges_eV": 4.18, "ceramic_HSE06_gap_on_its_mesh_eV": 8.09, "barrier_range_over_the_middle_atoms_eV": 0.17, "barrier_definition": "The bulk's HSE06 conduction edge, lined up on the electrostatic potential at the slab's middle atoms, less the slab's r²SCAN+rVV10 Fermi level. The range is the span of those atoms' line-ups. That span is between single sites of a thin, relaxed slab, and isn't the mean's error. In 173 test designs the innermost atoms alone moved the mean by at most about 0.25 eV.", "bulk_HSE06_and_r2SCAN_edges_seconds_on_16_CPUs": 37, "crystals": ["Li₃PO₄ is indexed in Pmn21, with a = 6.056 Å, b = 5.193 Å, c = 4.814 Å, as DFT relaxed it. It started from the Crystallography Open Database's entry 9012500, which PET-MAD relaxed first."], "structure_relaxed_by_PET_MAD": {"cell_angstrom": [[-7.978, 4.814, 0.0], [-7.978, -9.628, 0.0], [0.0, 0.0, 32.67]], "elements": ["Li", "Li", "Li", "O", "O", "O", "Li", "Li", "Li", "O", "O", "O", "Li", "Li", "Li", "O", "O", "O", "P", "P", "P", "O", "O", "O", "O", "O", "O", "P", "P", "P", "O", "O", "O", "Li", "Li", "Li", "O", "O", "O", "Li", "Li", "Li", "O", "O", "O", "Li", "Li", "Li", "Li", "Li", "Li", "O", "O", "O", "Li", "Li", "Li", "O", "O", "O", "Li", "Li", "Li", "O", "O", "O", "P", "P", "P", "O", "O", "O", "O", "O", "O", "P", "P", "P", "O", "O", "O", "Li", "Li", "Li", "O", "O", "O", "Li", "Li", "Li", "O", "O", "O", "Li", "Li", "Li", "Li", "Li", "Li", "O", "O", "O", "Li", "Li", "Li", "O", "O", "O", "Li", "Li", "Li", "O", "O", "O", "P", "P", "P", "O", "O", "O", "O", "O", "O", "P", "P", "P", "O", "O", "O", "Li", "Li", "Li", "O", "O", "O", "Li", "Li", "Li", "O", "O", "O", "Li", "Li", "Li", "In", "In", "In", "In", "In", "In", "In", "In", "In", "In", "In", "In", "In", "In", "In", "In", "In", "In", "In", "In", "In", "In", "In", "In", "In", "In", "In", "In", "In", "In", "In", "In", "In", "In", "In", "In", "In", "In", "In", "In", "In", "In", "In", "In", "In", "In", "In", "In"], "positions_angstrom": [[-8.407, -2.452, 5.5], [-8.407, -7.266, 5.5], [-8.407, 2.362, 5.5], [-8.675, -4.318, 5.542], [-8.675, -9.132, 5.542], [-8.675, 0.496, 5.542], [-6.888, -4.865, 5.764], [-14.866, -4.865, 5.764], [-6.888, -0.051, 5.764], [-6.638, -6.725, 5.896], [-6.638, 2.904, 5.896], [-6.638, -1.911, 5.896], [-11.325, -2.441, 6.387], [-11.325, -7.255, 6.387], [-3.347, -2.441, 6.387], [-11.059, -4.286, 6.429], [-3.081, 0.528, 6.429], [-11.059, 0.528, 6.429], [-9.641, -0.01, 6.629], [-9.641, -4.824, 6.629], [-1.663, -0.01, 6.629], [-9.677, -1.566, 6.589], [-9.677, -6.38, 6.589], [-1.699, -1.566, 6.589], [-14.112, -3.981, 7.226], [-6.134, 0.833, 7.226], [-6.134, -3.981, 7.226], [-6.155, -7.252, 7.259], [-6.155, 2.376, 7.259], [-6.155, -2.438, 7.259], [-12.704, -1.925, 7.559], [-12.704, -6.739, 7.559], [-4.726, -1.925, 7.559], [-4.468, -4.806, 7.633], [-12.446, -4.806, 7.633], [-4.468, 0.008, 7.633], [-9.121, -4.382, 8.03], [-1.143, 0.432, 8.03], [-9.121, 0.432, 8.03], [-9.005, -2.399, 8.252], [-9.005, -7.213, 8.252], [-9.005, 2.416, 8.252], [-7.118, -6.779, 8.376], [-7.118, 2.849, 8.376], [-7.118, -1.965, 8.376], [-7.283, -4.808, 8.583], [-15.261, -4.808, 8.583], [-7.283, 0.006, 8.583], [-11.905, -2.409, 9.32], [-11.905, -7.223, 9.32], [-3.927, -2.409, 9.32], [-12.075, -4.366, 9.508], [-4.097, 0.448, 9.508], [-4.097, -4.366, 9.508], [-10.184, -0.006, 9.596], [-10.184, -4.82, 9.596], [-2.206, -0.006, 9.596], [-10.039, -1.944, 9.834], [-10.039, -6.758, 9.834], [-2.061, -1.944, 9.834], [-6.733, -7.229, 10.225], [-6.733, 2.399, 10.225], [-6.733, -2.415, 10.225], [-14.463, -4.346, 10.342], [-6.485, 0.468, 10.342], [-6.485, -4.346, 10.342], [-5.052, -4.86, 10.616], [-13.03, -4.86, 10.616], [-5.052, -0.046, 10.616], [-13.049, -1.589, 10.638], [-13.049, -6.403, 10.638], [-5.071, -1.589, 10.638], [-9.533, -3.997, 11.189], [-1.555, 0.817, 11.189], [-9.532, 0.818, 11.189], [-9.553, -2.456, 11.208], [-9.554, -7.271, 11.209], [-9.553, 2.358, 11.209], [-8.121, -1.942, 11.492], [-8.121, -6.756, 11.494], [-8.121, 2.873, 11.493], [-7.872, -4.829, 11.586], [-15.849, -4.827, 11.588], [-7.87, -0.013, 11.588], [-12.546, -4.356, 12.003], [-4.567, 0.46, 12.002], [-4.567, -4.355, 12.002], [-12.389, -2.419, 12.217], [-4.413, 2.398, 12.222], [-4.411, -2.416, 12.217], [-10.507, -1.966, 12.324], [-10.506, -6.781, 12.327], [-2.529, -1.966, 12.326], [-10.672, -0.006, 12.5], [-10.675, -4.825, 12.5], [-2.694, -0.006, 12.504], [-7.325, -7.227, 13.234], [-7.325, 2.41, 13.232], [-7.322, -2.413, 13.228], [-15.455, -4.379, 13.436], [-7.474, 0.437, 13.44], [-7.478, -4.386, 13.438], [-5.592, -4.818, 13.555], [-13.568, -4.812, 13.568], [-5.588, 0.004, 13.564], [-13.458, -1.98, 13.818], [-5.483, 2.834, 13.828], [-5.484, -1.976, 13.812], [-10.11, -2.414, 14.174], [-10.119, -7.215, 14.196], [-2.14, -2.398, 14.188], [-9.869, -4.353, 14.279], [-1.888, 0.476, 14.283], [-9.863, 0.477, 14.279], [-8.432, -0.038, 14.556], [-8.433, -4.856, 14.56], [-0.452, -0.03, 14.562], [-8.454, -1.582, 14.594], [-8.446, -6.399, 14.614], [-8.453, 3.24, 14.605], [-12.886, -3.984, 15.244], [-4.907, 0.824, 15.247], [-4.902, -3.99, 15.219], [-12.901, -2.435, 15.187], [-4.94, 2.373, 15.201], [-4.938, -2.441, 15.182], [-11.492, -1.893, 15.401], [-11.515, -6.701, 15.431], [-3.538, -1.885, 15.417], [-11.216, -0.04, 15.479], [-11.216, -4.851, 15.506], [-3.235, -0.037, 15.501], [-7.926, -9.121, 15.915], [-7.929, 0.488, 15.918], [-7.936, -4.313, 15.915], [-7.744, -7.263, 16.121], [-7.77, 2.352, 16.088], [-7.786, -2.454, 16.098], [-5.876, -6.725, 16.314], [-5.92, 2.873, 16.316], [-5.922, -1.954, 16.298], [-6.176, -4.819, 16.326], [-14.157, -4.846, 16.358], [-6.17, -0.044, 16.347], [-19.768, -4.815, 19.16], [-17.164, -6.61, 19.144], [-21.73, -2.36, 18.765], [-21.761, -7.113, 18.753], [-19.29, -9.035, 19.154], [-23.884, -4.734, 19.054], [-23.74, -9.566, 19.151], [-21.234, -11.525, 18.715], [-25.878, -7.158, 19.049], [-17.816, -2.395, 19.056], [-23.168, -13.849, 19.356], [-27.802, -9.577, 19.213], [-18.267, -5.242, 21.874], [-14.942, -6.082, 21.862], [-19.534, -1.888, 21.803], [-20.325, -7.606, 21.808], [-16.984, -8.422, 21.842], [-21.52, -4.283, 21.778], [-22.218, -10.069, 21.835], [-18.981, -10.813, 21.83], [-23.511, -6.682, 21.746], [-24.317, -12.389, 21.886], [-20.988, -13.199, 21.865], [-25.524, -9.057, 21.782], [-19.786, -3.913, 24.471], [-16.462, -4.716, 24.471], [-21.116, -0.704, 24.471], [-21.78, -6.32, 24.471], [-18.456, -7.122, 24.471], [-23.11, -3.111, 24.471], [-23.775, -8.727, 24.471], [-20.451, -9.53, 24.471], [-25.104, -5.518, 24.471], [-25.769, -11.134, 24.471], [-22.445, -11.937, 24.471], [-27.099, -7.925, 24.471], [-19.857, -5.915, 27.17], [-16.533, -6.718, 27.17], [-21.186, -2.706, 27.17], [-21.851, -8.322, 27.17], [-18.527, -9.125, 27.17], [-23.181, -5.113, 27.17], [-23.846, -10.729, 27.17], [-20.522, -11.532, 27.17], [-25.175, -7.52, 27.17], [-17.862, -3.508, 27.17], [-22.516, -13.939, 27.17], [-27.17, -9.927, 27.17]]}, "structure_relaxed_by_DFT": {"cell_angstrom": [[-7.978, 4.814, 0.0], [-7.978, -9.628, 0.0], [0.0, 0.0, 32.67]], "elements": ["Li", "Li", "Li", "O", "O", "O", "Li", "Li", "Li", "O", "O", "O", "Li", "Li", "Li", "O", "O", "O", "P", "P", "P", "O", "O", "O", "O", "O", "O", "P", "P", "P", "O", "O", "O", "Li", "Li", "Li", "O", "O", "O", "Li", "Li", "Li", "O", "O", "O", "Li", "Li", "Li", "Li", "Li", "Li", "O", "O", "O", "Li", "Li", "Li", "O", "O", "O", "Li", "Li", "Li", "O", "O", "O", "P", "P", "P", "O", "O", "O", "O", "O", "O", "P", "P", "P", "O", "O", "O", "Li", "Li", "Li", "O", "O", "O", "Li", "Li", "Li", "O", "O", "O", "Li", "Li", "Li", "Li", "Li", "Li", "O", "O", "O", "Li", "Li", "Li", "O", "O", "O", "Li", "Li", "Li", "O", "O", "O", "P", "P", "P", "O", "O", "O", "O", "O", "O", "P", "P", "P", "O", "O", "O", "Li", "Li", "Li", "O", "O", "O", "Li", "Li", "Li", "O", "O", "O", "Li", "Li", "Li", "In", "In", "In", "In", "In", "In", "In", "In", "In", "In", "In", "In", "In", "In", "In", "In", "In", "In", "In", "In", "In", "In", "In", "In", "In", "In", "In", "In", "In", "In", "In", "In", "In", "In", "In", "In", "In", "In", "In", "In", "In", "In", "In", "In", "In", "In", "In", "In"], "positions_angstrom": [[-8.407, -2.452, 5.5], [-8.407, -7.266, 5.5], [-8.407, 2.362, 5.5], [-8.675, -4.318, 5.542], [-8.675, -9.132, 5.542], [-8.675, 0.496, 5.542], [-6.888, -4.865, 5.764], [-14.866, -4.865, 5.764], [-6.888, -0.051, 5.764], [-6.638, -6.725, 5.896], [-6.638, 2.904, 5.896], [-6.638, -1.911, 5.896], [-11.325, -2.441, 6.387], [-11.325, -7.255, 6.387], [-3.347, -2.441, 6.387], [-11.059, -4.286, 6.429], [-3.081, 0.528, 6.429], [-11.059, 0.528, 6.429], [-9.641, -0.01, 6.629], [-9.641, -4.824, 6.629], [-1.663, -0.01, 6.629], [-9.677, -1.566, 6.589], [-9.677, -6.38, 6.589], [-1.699, -1.566, 6.589], [-14.112, -3.981, 7.226], [-6.134, 0.833, 7.226], [-6.134, -3.981, 7.226], [-6.155, -7.252, 7.259], [-6.155, 2.376, 7.259], [-6.155, -2.438, 7.259], [-12.704, -1.925, 7.559], [-12.704, -6.739, 7.559], [-4.726, -1.925, 7.559], [-4.468, -4.806, 7.633], [-12.446, -4.806, 7.633], [-4.468, 0.008, 7.633], [-9.121, -4.382, 8.03], [-1.143, 0.432, 8.03], [-9.121, 0.432, 8.03], [-9.005, -2.399, 8.252], [-9.005, -7.213, 8.252], [-9.005, 2.416, 8.252], [-7.118, -6.779, 8.376], [-7.118, 2.849, 8.376], [-7.118, -1.965, 8.376], [-7.283, -4.808, 8.583], [-15.261, -4.808, 8.583], [-7.283, 0.006, 8.583], [-11.905, -2.409, 9.32], [-11.905, -7.223, 9.32], [-3.927, -2.409, 9.32], [-12.075, -4.366, 9.508], [-4.097, 0.448, 9.508], [-4.097, -4.366, 9.508], [-10.184, -0.006, 9.596], [-10.184, -4.82, 9.596], [-2.206, -0.006, 9.596], [-10.039, -1.944, 9.834], [-10.039, -6.758, 9.834], [-2.061, -1.944, 9.834], [-6.733, -7.229, 10.225], [-6.733, 2.399, 10.225], [-6.733, -2.415, 10.225], [-14.463, -4.346, 10.342], [-6.485, 0.468, 10.342], [-6.485, -4.346, 10.342], [-5.052, -4.86, 10.616], [-13.03, -4.86, 10.616], [-5.052, -0.046, 10.616], [-13.049, -1.589, 10.638], [-13.049, -6.403, 10.638], [-5.071, -1.589, 10.638], [-9.535, -3.998, 11.189], [-1.557, 0.816, 11.189], [-9.535, 0.817, 11.189], [-9.554, -2.455, 11.212], [-9.554, -7.269, 11.213], [-9.554, 2.359, 11.212], [-8.122, -1.941, 11.491], [-8.122, -6.755, 11.493], [-8.122, 2.874, 11.492], [-7.873, -4.825, 11.602], [-15.85, -4.824, 11.603], [-7.871, -0.009, 11.603], [-12.547, -4.352, 12.0], [-4.568, 0.463, 12.0], [-4.568, -4.351, 12.0], [-12.397, -2.412, 12.233], [-4.42, 2.404, 12.236], [-4.418, -2.41, 12.232], [-10.508, -1.963, 12.325], [-10.507, -6.778, 12.327], [-2.53, -1.962, 12.326], [-10.675, -0.0, 12.52], [-10.676, -4.818, 12.517], [-2.696, 0.0, 12.521], [-7.328, -7.222, 13.258], [-7.33, 2.412, 13.256], [-7.328, -2.409, 13.252], [-15.462, -4.376, 13.441], [-7.483, 0.441, 13.443], [-7.487, -4.381, 13.444], [-5.594, -4.809, 13.576], [-13.572, -4.801, 13.588], [-5.594, 0.01, 13.583], [-13.458, -1.968, 13.822], [-5.485, 2.847, 13.825], [-5.488, -1.965, 13.813], [-10.12, -2.403, 14.197], [-10.124, -7.21, 14.212], [-2.146, -2.392, 14.205], [-9.876, -4.342, 14.283], [-1.894, 0.483, 14.288], [-9.869, 0.485, 14.285], [-8.437, -0.028, 14.57], [-8.441, -4.845, 14.573], [-0.458, -0.022, 14.574], [-8.459, -1.573, 14.61], [-8.453, -6.39, 14.629], [-8.458, 3.246, 14.621], [-12.889, -3.966, 15.256], [-4.916, 0.84, 15.25], [-4.906, -3.975, 15.227], [-12.912, -2.414, 15.204], [-4.948, 2.392, 15.206], [-4.947, -2.423, 15.192], [-11.5, -1.873, 15.413], [-11.519, -6.687, 15.427], [-3.543, -1.869, 15.414], [-11.217, -0.021, 15.52], [-11.222, -4.837, 15.534], [-3.243, -0.021, 15.529], [-7.932, -9.105, 15.92], [-7.935, 0.506, 15.923], [-7.944, -4.294, 15.921], [-7.757, -7.243, 16.165], [-7.785, 2.373, 16.138], [-7.794, -2.428, 16.143], [-5.891, -6.704, 16.317], [-5.925, 2.9, 16.311], [-5.926, -1.932, 16.3], [-6.181, -4.8, 16.358], [-14.16, -4.817, 16.391], [-6.176, -0.021, 16.389], [-19.801, -4.742, 19.198], [-17.171, -6.593, 19.167], [-21.655, -2.249, 18.816], [-21.708, -7.123, 18.827], [-19.223, -9.002, 19.184], [-23.671, -4.686, 19.244], [-23.775, -9.497, 19.167], [-21.24, -11.467, 18.816], [-25.787, -7.033, 19.059], [-17.814, -2.337, 19.082], [-23.169, -13.827, 19.377], [-27.716, -9.469, 19.216], [-18.254, -5.249, 21.771], [-14.917, -6.128, 21.751], [-19.607, -1.971, 21.694], [-20.335, -7.621, 21.732], [-17.036, -8.42, 21.776], [-21.586, -4.363, 21.731], [-22.183, -10.113, 21.721], [-18.975, -10.862, 21.755], [-23.544, -6.816, 21.694], [-24.343, -12.371, 21.802], [-21.019, -13.206, 21.772], [-25.592, -9.141, 21.694], [-19.767, -3.933, 24.273], [-16.442, -4.735, 24.273], [-21.096, -0.724, 24.273], [-21.761, -6.34, 24.273], [-18.437, -7.142, 24.273], [-23.091, -3.131, 24.273], [-23.756, -8.747, 24.273], [-20.431, -9.549, 24.273], [-25.085, -5.538, 24.273], [-25.75, -11.154, 24.273], [-22.426, -11.956, 24.273], [-27.08, -7.945, 24.273], [-19.838, -5.935, 26.972], [-16.513, -6.737, 26.972], [-21.167, -2.726, 26.972], [-21.832, -8.342, 26.972], [-18.508, -9.144, 26.972], [-23.162, -5.133, 26.972], [-23.826, -10.749, 26.972], [-20.502, -11.551, 26.972], [-25.156, -7.54, 26.972], [-17.843, -3.528, 26.972], [-22.497, -13.958, 26.972], [-27.151, -9.947, 26.972]]}, "notes_on_the_results": {"warnings": ["The first layer's atoms have moved sideways against one another by 0.6 Å in rms, so that layer has turned or rearranged under the rest of the film, and the results are for that structure. In PET-MAD this placing takes 0.12 J/m² to part, against a median of 0.11 for all 16."]}, "run_times": ["search of a film's placings with PET-MAD (192 atoms): 315 s on 16 vCPUs (AMD EPYC).", "r²SCAN+rVV10 relaxation of a slab, 5 runs (48 to 192 atoms): 55 to 502 s each on 16 vCPUs (AMD EPYC).", "r²SCAN+rVV10 levels of a slab (192 atoms): 97 s on 16 vCPUs (AMD EPYC)."]}